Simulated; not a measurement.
{"step": "H2O* + Br* → HBr* + OH*", "face": "tetragonal MoSi₂(112)", "about": "Part of a network of reactions for the thermal atomic layer deposition of MoSi2 on itself. The slab was cut from the crystal at rev-vdW-DF2's lattice (a = 3.215, c = 7.867 Å), and is 8.3 Å thick, with its lowest 57% of atoms held and Si outermost. In rev-vdW-DF2 it had the lowest surface energy of 19 endings of 9 low-index faces that aren't polar, each in its smallest cell, at chemical potentials midway between those of the film's equilibria with its two neighbouring solids. In rev-vdW-DF2's tests of this slab with Cl, CO and an adatom, a finer k-mesh than the energies' moved an energy of adsorption by up to 0.02 eV (1.8%), a wider cell (where the site was the same) by 0.03 eV (2.3%), and more held layers by 0.09 eV (7.4%), where the percentages are of those energies' mean size. Its outer atoms shift off their symmetric places, in patterns that lie within 0.02 eV a cell of one another. The film is taken to be this form of the crystal, though it may grow in another, or be amorphous.", "method": "Plane-wave PAW DFT in our DFT code. rev-vdW-DF2 made the structures and vibrations, from starts that learned potentials proposed, and r²SCAN+rVV10, optB88-vdW and RPBE are single points on those structures. optB88-vdW is close kin to rev-vdW-DF2, so their agreement shows little, and RPBE has no dispersion, so it binds large fragments too weakly. A star marks what is adsorbed. Each fragment is alone in its cell on a clean face, where a film that grows is crowded and rough. Energies are electronic, with no zero-point energy unless they say so. The slab is Mo24Si60, with its lowest 48 atoms held, in a cell of 1.24 nm² by 25 Å, with a dipole correction. Its k-mesh is 2×2 shifted for structures and 3×3 for energies, which are extrapolated from a Gaussian smearing of 0.2 eV. Each energy had a search for lower electronic states. rev-vdW-DF2's also tested for a magnet, and the other methods have spin only where it found one. Wavenumbers are with the slab held still, so by the reduced mass the stretch of a bond to one of its atoms is too low, by up to about half where that atom is much the lighter. Reactants and products are each at their lowest found, and apart, from runs that aren't among those timed here. Atoms count as bonded within 1.22 times the sum of their covalent radii plus 0.1 Å, and hollows of different stacking aren't told apart.", "search": "The learned potential PET-MAD began 18 scans and 40 guesses with the bonds half made, and refined the lowest, which it also tried at 24 other places. Another learned potential climbed from 32 copies of the lowest tops. DFT tried 4 of the lowest paths, and a lower one may exist. Moves between sites and conformers are taken to be faster than the step. One calculator jumped between all these structures, which is the likely cause of any warning on its trajectory's energy.", "known_errors": ["Against 15 barriers of small molecules on Ru, Rh, Ir and NiAl, derived from measurements (three are those of functionals that match molecular beams, one of them RPBE), the mean absolute error was 0.41 eV (46% of the mean size) in rev-vdW-DF2, 0.50 (55%) in r²SCAN+rVV10, 0.35 (39%) in optB88-vdW and 0.16 (18%) in RPBE. On average rev-vdW-DF2 put the 7 from the gas 0.56 eV (77%) too low, the 5 splittings on the surface 0.29 eV (31%) too low and the 3 recombinations 0.28 eV (22%) too high. In rev-vdW-DF2, 29 differences between them of over 0.2 eV (0.87 on average) were 58% off, and 86% had the right sign. So rev-vdW-DF2 missed our pass mark (0.2 eV and 25%, with differences under 50% off and 85% right in sign). RPBE met it. Trends between faces are barely tested. No measured case had a halogen, a precursor or a large ligand, or was on Mo or a silicide.", "A random 162 steps were searched again on PET-MAD alone, about three times as hard and from another seed. In rev-vdW-DF2 its top was over 0.1 eV lower (about 14% of a typical barrier) in 24, and that much higher in 11. Only 10 of the lower ones were converged saddles that lead to the products, and those were at most 0.5 eV lower.", "As a test of the program alone, VASP made r²SCAN+rVV10 single points on the same structures for 1099 steps of smaller fragments without spin. Its barriers differed from our DFT code's by a mean 0.004 eV (0.6% of their mean size), and by at most 0.03."], "outcome": "The top is a saddle that was converged on DFT's forces, with a negative curvature along its mode. DFT relaxations from its two sides gave the structures before and after it. Those could stop at 0.05 eV/Å, so either may be a shelf and no true minimum.", "top_above_the_reactants_eV": {"rev-vdW-DF2": 0.25, "r²SCAN+rVV10": 0.31, "optB88-vdW": 0.22, "RPBE": 0.36, "range": "0.14 eV, 49% of their mean size (0.09 eV without RPBE)"}, "reaction_energy_eV": {"rev-vdW-DF2": 0.36, "r²SCAN+rVV10": 0.44, "optB88-vdW": 0.31, "RPBE": 0.37, "range": "0.13 eV, 35% of their mean size (0.13 eV without RPBE)", "signs": "agree"}, "rates": {"about": "By transition-state theory, at kT/h over the highest in free energy of the top and the two sides, with no tunnelling, diffusion or count of equivalent paths. Where two fragments meet, a constant is per site, and is to be multiplied by both coverages. The adsorbate's atoms vibrate harmonically on a rigid slab, with imaginary modes and those under 50 cm⁻¹ raised to that, which understates the entropy of what is loosely bound.", "°C": [200, 300, 400], "forward": {"rev-vdW-DF2_zero_point_change_to_the_top_eV": -0.12, "rev-vdW-DF2_prefactor_over_the_top_at_300_°C_per_s": "3.3e+11", "log10_rate_constant_per_s": {"rev-vdW-DF2": [10.2, 10.4, 10.5], "r²SCAN+rVV10": [9.5, 9.8, 10.1], "optB88-vdW": [10.4, 10.6, 10.7], "RPBE": [9.0, 9.4, 9.7], "range": [1.4, 1.2, 1.0], "range_without_RPBE": [0.9, 0.8, 0.6]}}, "backward": {"rev-vdW-DF2_zero_point_change_to_the_top_eV": 0.01, "rev-vdW-DF2_prefactor_over_the_top_at_300_°C_per_s": "3.0e+11", "log10_rate_constant_per_s": {"rev-vdW-DF2": [12.6, 12.4, 12.2], "r²SCAN+rVV10": [12.8, 12.5, 12.3], "optB88-vdW": [12.3, 12.1, 12.0], "RPBE": [11.5, 11.5, 11.4], "range": [1.3, 1.0, 0.9], "range_without_RPBE": [0.5, 0.4, 0.3]}}}, "in_rev-vdW-DF2": {"apart": {"H2O*": "O to 1 Si", "Br*": "Br to 1 Si", "HBr*": "no bond to the slab", "OH*": "O to 1 Si"}, "along_the_path": {"before": {"eV_against_the_top_on_the_structures_mesh": -0.41, "parting_O1–H3_Å": 1.0, "forming_H3–Br4_Å": 2.51, "bonded": "O to 1 Si; Br to 1 Si"}, "top": {"eV_against_the_top_on_the_structures_mesh": 0.0, "parting_O1–H3_Å": 1.48, "forming_H3–Br4_Å": 1.56, "bonded": "O to 1 Si"}, "after": {"eV_against_the_top_on_the_structures_mesh": 0.0, "parting_O1–H3_Å": 1.67, "forming_H3–Br4_Å": 1.49, "bonded": "O to 1 Si"}}, "at_the_top": {"bonds_to_the_slab_Å": {"O1–Si(s)": [1.74]}, "own_bonds_Å": {"O1–H2": 0.98, "H3–Br4": 1.56}, "bader_charge_e": -0.77, "bader_charges_e": {"O1": -1.32, "H2": 0.57, "H3": 0.35, "Br4": -0.36}, "work_function_eV": {"clean": 4.58, "with_it": 4.62}, "largest_move_of_a_slab_atom_Å": 0.2, "wavenumbers_cm-1": "53i 24 57 130 179 405 450 757 802 1024 1236 3608", "structure_Å": "O1 0.00 0.00 1.82; H2 -0.46 -0.77 2.21; H3 -0.80 1.16 2.26; Br4 -1.73 2.32 2.74; Si(s) 0.21 -0.13 0.10"}}, "notes": ["In rev-vdW-DF2, r²SCAN+rVV10, optB88-vdW the top lies below the reactants or the products, so the barrier is only the rise to the higher of those."], "notes_on_the_results": {"doubts": ["The minimum just before the top, with the reactants side by side, lies 0.18 eV below them apart, so the barrier from there is that much higher."]}, "run_times": ["a search for a fragment's poses with the learned potential PET-MAD (87 atoms): 228 s on 16 vCPUs (AMD EPYC).", "a search for a step's saddles with the learned potential PET-MAD (88 atoms): 972 s on 16 vCPUs (AMD EPYC).", "rev-vdW-DF2 search for a saddle and its ends in our DFT code, with the learned potential PET-MAD choosing the steps, 2 runs (88 atoms): 338 to 1,174 s each on 16 vCPUs (AMD EPYC, Intel Xeon).", "rev-vdW-DF2 relaxation of a slab in our DFT code (84 atoms): 23 s on 16 vCPUs (AMD EPYC).", "rev-vdW-DF2 single point on a slab in our DFT code, with a search for lower electronic states, 3 runs (84 to 88 atoms): 16 to 292 s each on 16 vCPUs (AMD EPYC).", "r²SCAN+rVV10 single point on a slab in our DFT code, with a search for lower electronic states, 2 runs (84 to 88 atoms): 92 to 176 s each on 16 vCPUs (AMD EPYC).", "optB88-vdW single point on a slab in our DFT code, with a search for lower electronic states, 2 runs (84 to 88 atoms): 29 to 44 s each on 16 vCPUs (AMD EPYC).", "RPBE single point on a slab in our DFT code, with a search for lower electronic states, 2 runs (84 to 88 atoms): 39 to 41 s each on 16 vCPUs (AMD EPYC).", "searches for saddles and their ends with a learned potential, and not DFT (88 atoms): 20 s on one shared H100.", "rev-vdW-DF2 force constants of an adsorbate by finite differences in our DFT code (88 atoms): 328 s on 16 vCPUs (AMD EPYC)."]}